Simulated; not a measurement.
{"formula": "La3Ga5NbO14", "space_group": "C2", "property": "band gap and magnetic moments under pressure", "method": {"name": "r²SCAN, from cells of slightly less and more volume with the shape and atoms relaxed, at 0 K", "program": "dft", "known_error": "In our tests of r²SCAN on nine mostly stiff crystals without moments, the gap's dE/d ln V was on average 1.0 eV from the measured one and its dE/dP 7 meV per GPa, though a soft crystal's error per GPa can be many times that, and those tests say nothing of a magnet's slopes."}, "notes": ["The remaining notes are on the crystal's structure and ground state.", "r²SCAN can choose the wrong magnetic order, or give one to a crystal that really has none."], "caution": "Some of these results are doubtful; see the notes after them.", "structure": {"cell": {"a": 14.369, "b": 8.181, "c": 5.2, "beta": 90.91}, "sites": [["La", "2a", 0, 0, 0], ["La", "4c", 0.2134, 0.3644, 0.9863], ["Ga", "2b", 0, 0.3339, 0.5], ["Ga", "4c", 0.1237, 0.6884, 0.5052], ["Ga", "4c", 0.1636, 0.0756, 0.4686], ["Nb", "2a", 0, 0.5877, 0], ["O", "4c", 0.0434, 0.7634, 0.7536], ["O", "4c", 0.0704, 0.1931, 0.3007], ["O", "4c", 0.0766, 0.4423, 0.7298], ["O", "4c", 0.1128, 0.5493, 0.2205], ["O", "4c", 0.1544, 0.8751, 0.3071], ["O", "4c", 0.1662, 0.0811, 0.8163], ["O", "4c", 0.2332, 0.6593, 0.6954]], "relaxed_in": "r²SCAN", "starting_structure": "a calculated one from the Materials Project"}, "values": {"gap_slope_with_pressure_meV_per_GPa": 21.7, "gap_slope_with_log_volume_eV": -2.85, "least_direct_gap_slope_with_log_volume_eV": -3.65, "log_moment_slope_with_log_volume": null, "hydrostatic_bulk_modulus_GPa": 131}, "ground_state": {"method": "r²SCAN", "program": "dft", "energy_above_hull_meV_per_atom": 44, "band_gap_eV": 0.86, "magnetic_order": "ferromagnetic", "kind_of_order_is_decided_in_this_method": false}, "notes_on_the_results": {"notes": ["With 2% less and more volume (steps of 0.02 in ln V), and the shape and atoms relaxed, in the same magnetic order, the pressure changes by +2.77 and −2.48 GPa, which is a bulk modulus of 131 GPa. Each 1% of volume changes a by 0.38%, b by 0.44% and c by 0.18%, and the angles too.", "The r²SCAN gap changes by +57 meV when squeezed and by −57 meV when stretched, so dE/d ln V is −2.85 eV and dE/dP is 21.7 meV per GPa.", "The least direct gap changes by +71 meV when squeezed and by −75 meV when stretched, so its dE/d ln V is −3.65 eV and its dE/dP is 27.8 meV per GPa.", "The moments are too weak for a slope, at 0.048 μB per atom. From the squeezed cell to the stretched one, the integral of the spin density's size is 0.048, 0.048 and 0.048 μB per atom.", "In this method a strain lowers the structure's energy, so it is mechanically unstable, and these results are for it with its symmetry kept.", "The remaining notes are on the crystal's structure and ground state.", "The crystal's relaxation began in space group P321 with 23 atoms in the primitive cell, and didn't keep that symmetry.", "The magnetic order is undecided, since the lowest states are too close to rank with confidence.", "The gap depends on the order: in r²SCAN and on the same k-points, another state, with opposed spins and no net moment, has a gap that is 0.08 eV wider.", "Without a U, the gap in r²SCAN of a compound with moments on an open d shell can be several times too narrow."]}, "run_times": {"this_property": ["r²SCAN relaxation in a fixed cell, 9 runs (46 atoms, 72 k-points, spin-polarised): from 2.2 min (1 step) to 9.6 min (9 steps) on 16 vCPUs, summing to 47 min.", "r²SCAN single point, 3 runs (23 atoms, spin-polarised): from 24 s to 77 s (both of those: 120 k-points) on 16 vCPUs, summing to 2.5 min.", "r²SCAN single point with band energies, 3 runs (23 atoms, spin-polarised): from 44 s to 49 s (both of those: 120 k-points, bands at 39 k-points) on 16 vCPUs, summing to 2.4 min.", "Together these used 14 vCPU-hours."]}}